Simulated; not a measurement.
{"formula": "BaHfPt", "space_group": "P4/nmm", "property": "plasma frequency and Fermi velocity", "method": {"name": "r²SCAN", "program": "The DFT code and BoltzTraP2 26.3.1", "known_error": "In our tests on 28 metals, its plasma frequencies missed the measured ones by 13% in the median and were mostly too high, most of all in the magnets Fe and FeSn, at 1.7 and 2.6 times the measured."}, "notes": ["BoltzTraP2 interpolated the bands from 780 irreducible k-points. The sums over the Fermi surface are at 300 K, without spin–orbit coupling. The plasma frequency is Drude's, unscreened. All electrons are taken to have one mean free path λ, which isn't calculated. Correlations that make electrons heavier are left out."], "structure": {"origin_choice": 2, "cell": {"a": 4.754, "c": 7.546}, "sites": [["Ba", "2c", 0.25, 0.25, 0.3735], ["Hf", "2a", 0.75, 0.25, 0], ["Pt", "2c", 0.25, 0.25, 0.8349]], "relaxed_in": "r²SCAN", "starting_structure": "a calculated one from the Alexandria database"}, "values": {"plasma_frequency_eV": 3.48, "rms_fermi_velocity_1e5_m_per_s": 3.68, "resistivity_times_mean_free_path_1e-16_ohm_m2": 15.7, "lowest_plasma_frequency_eV": 3.12, "highest_plasma_frequency_eV": 3.64, "resistivity_times_mean_free_path_along_best_axis_1e-16_ohm_m2": 14.4, "resistivity_times_mean_free_path_along_worst_axis_1e-16_ohm_m2": 19.3}, "ground_state": {"method": "r²SCAN", "program": "dft", "energy_above_hull_meV_per_atom": 65, "magnetic_order": "none"}, "notes_on_the_results": {"notes": ["The plasma frequency is 3.64 eV in the ab plane and 3.12 along c, with a root mean square of 3.48. On their own k-mesh, these sums have 0.97 states per eV and atom at the Fermi level.", "The resistivity times λ is 14.4 × 10⁻¹⁶ Ω m² in the ab plane and 19.3 along c, with a harmonic mean of 15.7."]}, "run_times": {"this_property": ["r²SCAN single point with band energies, 2 runs (6 atoms, 256 k-points): 14 s (bands at 54 k-points) and 17 s (bands at 126 k-points) on 4 vCPUs (AMD EPYC).", "r²SCAN single point with band energies, 5 runs (6 atoms, 256 k-points): from 9 s (bands at 320 k-points) to 17 s (bands at 780 k-points) on 16 vCPUs, summing to 57 s.", "BoltzTraP2, band interpolation and Boltzmann transport, 4 runs (6 atoms): from 3 s (4 bands, 54 irreducible k-points) to 5 s (5 bands, 780 irreducible k-points) on 4 vCPUs, summing to 14 s.", "Together these used 18 vCPU-minutes."]}}